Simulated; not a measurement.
{"formula": "BaScPt2Al", "space_group": "I-4m2", "property": "electric field gradients and quadrupole couplings", "method": {"name": "r²SCAN", "program": "dft", "known_error": "These runs use's own PAW data, which differ from the ground state's."}, "notes": ["The gradients are for atoms at rest. Vzz is the tensor's principal value of largest size. A coupling is the size of eQVzz/h, for the isotope's tabulated quadrupole moment Q (Stone, IAEA, INDC(NDS)-0833, 2021).", "Spin–orbit coupling is left out, which can move the gradients at and beside Pt. In our tests it moved some heavy elements' by next to nothing, and Bi's in Bi₂Se₃ by over half.", "We haven't compared a gradient at Pt with measurement, so the known error doesn't cover it."], "caution": "Some of these results are doubtful; see the notes after them.", "values": {"sites": {"Ba": {"Vzz_1e21_V_per_m2": 7.66, "asymmetry": 0.0, "isotope": "137Ba", "quadrupole_coupling_size_MHz": 43.7, "highest_NQR_line_MHz": 21.9}, "Sc": {"Vzz_1e21_V_per_m2": 3.32, "asymmetry": 0.0, "isotope": "45Sc", "quadrupole_coupling_size_MHz": 17.7, "highest_NQR_line_MHz": 3.78}, "Pt": {"Vzz_1e21_V_per_m2": 33.7, "asymmetry": 0.48, "Vzz_axis": "at right angles to c"}, "Al": {"Vzz_1e21_V_per_m2": 0.0}}}, "structure": {"cell": {"a": 4.338, "c": 11.98}, "sites": [["Ba", "2a", 0, 0, 0], ["Sc", "2c", 0, 0.5, 0.25], ["Pt", "4e", 0, 0, 0.3776], ["Al", "2d", 0, 0.5, 0.75]], "relaxed_in": "r²SCAN", "starting_structure": "a calculated one from the Alexandria database"}, "ground_state": {"method": "r²SCAN", "program": "dft", "energy_above_hull_meV_per_atom": 80, "magnetic_order": "none"}, "notes_on_the_results": {"notes": ["By Löwdin's projections in the DFT code, Pt's d orbitals hold 9.05 electrons, and dxy + dx²−y² − (dxz + dyz)/2 − dz² is −0.01, with z along the axis of Vzz. These counts move charge from anions to cations, so they compare only between sites with like neighbours, and to about 0.03 electron. A positive imbalance makes Vzz more positive, but uneven p orbitals, which aren't counted, often outweigh it.", "At Al, Vzz is under 0.005 in size, and is counted as zero.", "The gradient at Pt is what is left of large parts that cancel.", "At Ba and Sc, a coarser mesh of k-points may change the gradient by up to a quarter, or by 0.04 × 10²¹ V/m² where it is small."]}, "run_times": {"this_property": ["r²SCAN single point with electric field gradients (5 atoms, 4,000 k-points): 58 s on 4 vCPUs (Intel Xeon).", "r²SCAN single point with electric field gradients on a coarser k-mesh as a check (5 atoms, 1,728 k-points): 37 s on 4 vCPUs (Intel Xeon).", "r²SCAN single point (5 atoms, 864 k-points): 19 s on 4 vCPUs (AMD EPYC).", "Together these used 7.6 vCPU-minutes."]}}